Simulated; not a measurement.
{"formula": "MgPd2Zn10", "space_group": "Fmmm", "property": "relaxed structure and formation energy", "method": {"name": "r²SCAN", "program": "dft", "known_error": "On alloys and other crystals with few anions or none in our tests, it missed measured formation enthalpies by 0.05 eV per atom and volumes by 1.5% on average. Its competing phases and elements may have used any of our builds. Put on one zero, their energies agreed within 0.13 meV per atom in nine of ten, but about one magnetic run in fifty ended in another state."}, "notes": ["A learned potential took the relaxation's first steps, and DFT finished it. No distortion of lower symmetry was looked for, except any that an order of spins or orbitals brings, so the crystal may be unstable against one.", "The hull is built from a list of measured and predicted phases of these elements, in the same method. Most of those were relaxed by a learned potential and then loosely by DFT, which in a few left the potential's cell as it was.", "In our tests the cohesive energies of 22 transition metals missed by 0.4 eV per atom on average, and a compound carries its elements' errors in proportion.", "The states at the Fermi level are averaged over about 0.1 eV.", "A label such as Zn1 counts that element's sites, in the structure's order.", "The formation energy is relative to hcp Mg, fcc Pd (ferromagnetic in r²SCAN, unlike the real metal; the moments lower that metal by about 10 meV per Pd atom) and hcp Zn.", "Our list of phases has no other structure of this formula, so none was compared."], "structure": {"cell": {"a": 5.346, "b": 12.166, "c": 12.208}, "sites": [["Mg", "4a", 0, 0, 0], ["Pd", "8d", 0.25, 0, 0.25], ["Zn", "8e", 0.25, 0.25, 0], ["Zn", "16m", 0, 0.1098, 0.3918], ["Zn", "16m", 0, 0.1708, 0.1751]], "relaxed_in": "r²SCAN", "before_relaxation": {"source": "a calculated one from the Alexandria database", "space_group": "Fmmm", "cell": {"a": 5.493, "b": 12.202, "c": 12.399}, "sites": [["Mg", "4a", 0, 0, 0], ["Pd", "8d", 0.25, 0, 0.25], ["Zn", "8e", 0.25, 0.25, 0], ["Zn", "16m", 0, 0.1104, 0.391], ["Zn", "16m", 0, 0.1707, 0.1742]]}}, "values": {"formation_energy_eV_per_atom": -0.189, "energy_above_hull_meV_per_atom": 102, "cohesive_energy_eV_per_atom": 2.08, "band_gap_eV": 0.0, "states_at_fermi_level_per_eV_per_atom": 0.27, "unenhanced_sommerfeld_coefficient_mJ_per_K2_per_mol_of_atoms": 0.64, "density_g_per_cm3": 7.45, "volume_Å3_per_atom": 15.27, "magnetic_order": "none", "dimensions_of_bonding": 3, "is_polar": false, "nearest_neighbours_Å": {"Zn–Zn": 2.54, "Pd–Zn": 2.56, "Mg–Zn": 2.98}, "neighbours": {"Mg": "16 Zn (4 at 2.98, 8 at 3.27 and 4 at 3.32 Å) and 4 Pd at 3.33 Å", "Pd": "8 Zn (4 at 2.56 and 4 at 2.63 Å), 2 Pd at 2.67 Å and 2 Mg at 3.33 Å [distorted icosahedron]", "Zn1": "10 Zn (4 at 2.54, 2 at 2.67 and 4 at 2.70 Å) and 2 Mg at 3.32 Å [icosahedron]", "Zn2": "8 Zn at 2.54 to 2.89 Å, 2 Pd at 2.56 Å and 2 Mg at 3.27 Å", "Zn3": "2 Pd at 2.63 Å, 11 Zn (7 at 2.66 to 2.89 and 4 at 3.24 to 3.30 Å) and 1 Mg at 2.98 Å"}, "lowest_mixture_of_other_formulas": [{"formula": "Pd2Zn11", "space_group": "I-43m", "share_of_atoms": 0.769, "formation_energy_eV_per_atom": -0.261, "structure_is_by_analogy": true}, {"formula": "Mg2PdZn3", "space_group": "R-3m", "share_of_atoms": 0.213, "formation_energy_eV_per_atom": -0.409, "structure_is_from": "Alexandria"}, {"formula": "MgZn2", "space_group": "P6_3/mmc", "share_of_atoms": 0.018, "formation_energy_eV_per_atom": -0.165, "structure_is_from": "the Materials Project"}], "energy_above_that_mixture_meV_per_atom": 102}, "notes_on_the_results": {"notes": ["No lower state came from starting with parallel or opposed spins."]}, "run_times": {"relaxation_and_ground_state": ["The learned potential PET-MAD, first guess at the structure, which DFT may not use (13 atoms): 19 s on 4 vCPUs (Intel Xeon).", "r²SCAN single point, 6 runs (13 atoms): from 15 s (45 k-points, spin-polarised) to 37 s (160 k-points, spin-polarised, light settings) on 4 vCPUs (Intel Xeon), summing to 2.7 min.", "r²SCAN single point, 6 runs: from 6 s (13 atoms, 160 k-points, spin-polarised, light settings) to 35 s (26 atoms, 96 k-points, spin-polarised, light settings) on 16 vCPUs, summing to 96 s.", "r²SCAN relaxation, 2 runs (13 atoms): 7 s (180 k-points, 6 steps) and 19 s (500 k-points, 4 steps) on 16 vCPUs.", "r²SCAN single point with band energies (13 atoms, 256 k-points, bands at 223 k-points): 11 s on 16 vCPUs (AMD EPYC).", "Together these used 47 vCPU-minutes."]}}